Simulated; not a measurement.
{"formula": "EuRhF6", "space_group": "Fm-3m", "property": "relaxed structure and formation energy", "method": {"name": "r²SCAN", "program": "dft", "known_error": "On oxides and halides in our tests, it missed measured formation enthalpies by 0.07 eV per atom and volumes by 1% on average. Its competing phases and elements may have used any of our builds. Put on one zero, their energies agreed within 0.13 meV per atom in nine of ten, but about one magnetic run in fifty ended in another state."}, "notes": ["A learned potential took the relaxation's first steps, and DFT finished it. No distortion of lower symmetry was looked for, except any that an order of spins or orbitals brings, so the crystal may be unstable against one.", "The hull is built from a list of measured and predicted phases of these elements, in the same method. Most of those were relaxed by a learned potential and then loosely by DFT, which in a few left the potential's cell as it was.", "In our tests the cohesive energies of 22 transition metals missed by 0.4 eV per atom on average, and a compound carries its elements' errors in proportion.", "The formation energy is relative to distorted bcc Eu (antiferromagnetic in r²SCAN), fcc Rh and F₂ molecules.", "r²SCAN puts Eu's filled 4f levels too high, which narrows the gap of a compound of divalent Eu or closes it, and its volume can be 5% too small. It also binds trivalent Eu too weakly, by about 0.6 eV for each Eu atom beyond its usual error, in our test against measurement.", "Beside the open 4f shell of trivalent Ce, Eu or Yb, the gap in r²SCAN usually opens at the 4f levels, and was 4 to 8 times too narrow in our tests on five oxides.", "r²SCAN can choose the wrong magnetic order, or give one to a crystal that really has none."], "caution": "Some of these results are doubtful; see the notes after them.", "structure": {"cell": {"a": 8.407}, "sites": [["Eu", "4a", 0, 0, 0], ["Rh", "4b", 0.5, 0.5, 0.5], ["F", "24e", 0.2669, 0, 0]], "relaxed_in": "r²SCAN", "before_relaxation": {"source": "a calculated one from the Alexandria database", "space_group": "Fm-3m", "cell": {"a": 8.534}, "sites": [["Eu", "4a", 0, 0, 0], ["Rh", "4b", 0.5, 0.5, 0.5], ["F", "24e", 0.2687, 0, 0]]}}, "values": {"formation_energy_eV_per_atom": -2.826, "energy_above_hull_meV_per_atom": 77, "cohesive_energy_eV_per_atom": 4.44, "band_gap_eV": 0.12, "gap_is_direct": false, "least_direct_gap_eV": 0.14, "density_g_per_cm3": 4.12, "volume_Å3_per_atom": 18.57, "magnetic_order": "ferromagnetic", "kind_of_order_is_decided_in_this_method": true, "net_moment_μB_per_formula_unit": 6.0, "dimensions_of_bonding": 3, "is_polar": false, "nearest_neighbours_Å": {"Rh–F": 1.96, "Eu–F": 2.24}, "neighbours": {"Eu": "6 F at 2.24 Å [EuF₆ octahedron]", "Rh": "6 F at 1.96 Å [RhF₆ octahedron]", "F": "1 Rh at 1.96 Å and 1 Eu at 2.24 Å"}, "lowest_mixture_of_other_formulas": [{"formula": "RhF3", "space_group": "R-3c", "share_of_atoms": 0.5, "formation_energy_eV_per_atom": -1.811, "structure_is_from": "the Materials Project"}, {"formula": "EuF3", "space_group": "P6_3cm", "share_of_atoms": 0.5, "formation_energy_eV_per_atom": -3.995, "structure_is_by_analogy": true}], "energy_above_that_mixture_meV_per_atom": 77}, "notes_on_the_results": {"notes": ["Through its 6 F, Eu shares corners with 6 Rh. Through its 6 F, Rh shares corners with 6 Eu.", "Another structure of this formula, one built by analogy with a form of CaRhF₆, in space group R-3, lies 19 meV per atom below the crystal. That structure has a formation energy of −2.845 eV per atom and 15.3 Å³ per atom, and is listed with 8 atoms in its primitive cell. On its own mesh of k-points, that structure's gap is 0.2 eV in r²SCAN (a full calculation may find another magnetic order, and a gap that differs by about 1 eV).", "The EuF₃ in the mixture lies 3 meV per atom below a measured form, which is in space group Pnma (COD 1532444).", "Its Eu has a moment of about 6 μB, which marks it as trivalent, or nearly so. The real trivalent ion has no moment in its ground state, since its orbital moment, which is left out here, cancels its spin. r²SCAN also puts its one empty majority-spin 4f level at or just above the Fermi level, which closes any real gap or makes it far too narrow.", "A distortion to a lower symmetry strains the crystal by up to 0.5%, which is averaged out in the structure that is given.", "The band gap is indirect, from X to a point near k = (0.52, 0.26, 0.26). Both edges of the gap belong to the majority spin. The least direct gap within one spin lies at a point near k = (0.93, 0.26, 0.04). Here k is in the reciprocal axes of the conventional cell."]}, "run_times": {"relaxation_and_ground_state": ["The learned potential PET-OMat, first guess at the structure, which DFT may not use (8 atoms): 10 s on 4 vCPUs (AMD EPYC).", "r²SCAN single point, 8 runs (spin-polarised): from 10 s (8 atoms, 5×5×5 k-mesh, light settings) to 41 s (16 atoms, 108 k-points, light settings) on 4 vCPUs (Intel Xeon), summing to 3.0 min.", "r²SCAN relaxation (8 atoms, 7×7×7 k-mesh, spin-polarised, 4 steps): 24 s on 16 vCPUs (Intel Xeon).", "r²SCAN single point, 4 runs (spin-polarised, light settings): from 9 s (8 atoms, 5×5×5 k-mesh) to 25 s (16 atoms, 108 k-points) on 4 vCPUs (Intel Xeon), summing to 70 s.", "r²SCAN single point, 4 runs (16 atoms, spin-polarised): from 12 s (108 k-points, light settings) to 31 s (294 k-points) on 16 vCPUs (Intel Xeon), summing to 84 s.", "r²SCAN relaxation, 3 runs (spin-polarised): from 15 s (8 atoms, 7×7×7 k-mesh, 2 steps) to 37 s (16 atoms, 196 k-points, 5 steps) on 16 vCPUs (Intel Xeon), summing to 75 s.", "r²SCAN single point with band energies (8 atoms, 7×7×7 k-mesh, bands at 104 k-points, spin-polarised): 18 s on 16 vCPUs (Intel Xeon).", "r²SCAN single point with band energies (8 atoms, 7×7×7 k-mesh, bands at 40 k-points, spin-polarised): 21 s on 4 vCPUs (Intel Xeon).", "Together these used 72 vCPU-minutes."]}}